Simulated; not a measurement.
{"formula": "KCaCl3", "space_group": "Pm-3m", "property": "electric field gradients and quadrupole couplings", "method": {"name": "r²SCAN+rVV10", "program": "dft", "known_error": "In our tests on 74 crystals, 83 quadrupole couplings of various elements lay typically 10% from the measured ones, and within 25% four times in five, though small ones can be far off."}, "notes": ["The gradients are for atoms at rest. Vzz is the tensor's principal value of largest size. A coupling is the size of eQVzz/h, for the isotope's tabulated quadrupole moment Q (Stone, IAEA, INDC(NDS)-0833, 2021).", "The remaining notes are on the crystal's structure and ground state.", "The gap of a halide in r²SCAN+rVV10 is typically 25 to 35% too narrow, by our tests."], "structure": {"cell": {"a": 5.315}, "sites": [["K", "1a", 0, 0, 0], ["Ca", "1b", 0.5, 0.5, 0.5], ["Cl", "3c", 0, 0.5, 0.5]], "relaxed_in": "r²SCAN+rVV10", "starting_structure": "a calculated one from the Materials Cloud three-dimensional crystals database, as copied in the data set Massive Atomic Diversity"}, "values": {"sites": {"K": {"Vzz_1e21_V_per_m2": 0.0}, "Ca": {"Vzz_1e21_V_per_m2": 0.0}, "Cl": {"Vzz_1e21_V_per_m2": 2.13, "asymmetry": 0.0, "Vzz_axis": "along ⟨100⟩ (towards a neighbouring Ca)", "isotope": "35Cl", "quadrupole_coupling_size_MHz": 4.21, "highest_NQR_line_MHz": 2.1}}}, "ground_state": {"method": "r²SCAN+rVV10", "program": "dft", "energy_above_hull_meV_per_atom": 67, "magnetic_order": "none"}, "notes_on_the_results": {"notes": ["Among the atoms of Cl, Vzz lies along 3 different directions.", "By Löwdin's projections, Cl's p orbital along the axis of Vzz holds 1.82 electrons, and the two across it 1.90 each on average. These counts move charge from anions to cations, so they compare only between sites with like neighbours, and to about 0.03 electron. In our tests an imbalance of under 0.2 electron followed the gradient poorly.", "The remaining notes are on the crystal's structure and ground state.", "The crystal lies 67 meV per atom above another structure of this formula, one built by analogy with a form of KCaBr₃, in space group Cmcm."]}, "run_times": {"this_property": ["r²SCAN+rVV10 single point with electric field gradients (5 atoms, 256 k-points): 6 s on 4 vCPUs (AMD EPYC).", "r²SCAN+rVV10 single point (5 atoms, 256 k-points): 6 s on 4 vCPUs (AMD EPYC).", "Together these used 48 vCPU-seconds."]}}